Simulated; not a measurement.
{"step": "Ru(C6H6)(chd)* → Ru(C6H6)* + chd*", "covered_by": "H*, 16 in the cell, or 10.1 a nm²", "abbreviations": {"chd": "1,3-cyclohexadiene, C6H8", "C6H6": "benzene, C6H6"}, "face": "Ru(0001)", "about": "Part of a network of reactions for the thermal atomic layer deposition of Ru on itself. The slab was cut from the crystal at rev-vdW-DF2's lattice (a = 2.711, c = 4.276 Å), and is 6.4 Å thick, with its lowest 50% of atoms held. In rev-vdW-DF2's tests of this slab with Cl, CO and an adatom, a finer k-mesh than the energies' moved an energy of adsorption by up to 0.01 eV (0.5%), a wider cell (where the site was the same) by 0.01 eV (0.6%), and more held layers by 0.07 eV (3.3%), where the percentages are of those energies' mean size.", "method": "Plane-wave PAW DFT in our DFT code. rev-vdW-DF2 made the structures and vibrations, from starts that learned potentials proposed, and r²SCAN+rVV10, optB88-vdW and RPBE are single points on those structures. optB88-vdW is close kin to rev-vdW-DF2, so their agreement shows little. RPBE has no dispersion, so it binds large fragments too weakly, to the slab and to each other. A star marks what is adsorbed. Energies are electronic, with no zero-point energy unless they say so. PET-MAD ran with D3 dispersion. The slab is Ru100, with its lowest 50 atoms held, in a cell of 1.59 nm² by 27.5 Å, with a dipole correction. Its k-mesh is 2×2 shifted for structures and 3×3 shifted for energies, which are extrapolated from a Gaussian smearing of 0.2 eV. Each energy had a search for lower electronic states. rev-vdW-DF2's also tested for a magnet, and the other methods have spin only where it found one. In a bond or a structure the slab's atoms are marked (s) and the layer's (l), and z is from the slab's highest atom under the layer alone. Atoms count as bonded within 1.22 times the sum of their covalent radii plus 0.1 Å, and hollows of different stacking aren't told apart. Wavenumbers are with the slab held still, so by the reduced mass the stretch of a bond to one of its atoms is too low, by up to about half where that atom is much the lighter. The layer is held still too, so the stretch of a heavy atom's bond to one of its light atoms can be several times too low. The layer's copies are spectators, and whatever the equation names is added to them. Every structure has that same count, which stay whole on the slab but are arranged anew, and its energy is taken against the layer alone, as its own search arranged it, which needn't be the lowest way. What is added can squeeze the spectators into the rest of a small cell, which can cost more than on a wide face at this coverage. Only a metal atom that is added, bare or in a complex, may bond to spectators, and not if one of its ligands is their like. Any other bond to one counts as another species, and so as another step. Whether such a layer would form, or last at a process's temperature, isn't tested here. Each reactant and product is at its lowest found, in a cell of its own with the whole layer. But Ru(C6H6)(chd)* was sought by landing the free molecule, so a lower form may lie behind a barrier. A path may pass through such a form, and the values still count from the given one.", "the_layer_alone_in_rev-vdW-DF2": {"copies_by_their_bonds": {"H to 3 Ru": 16}}, "search": "The learned potential PET-MAD began 64 scans, and refined the lowest. DFT tried 1 of its lowest paths, and a lower one may exist. Moves between sites, of the spectators too, are taken to be faster than the step.", "known_errors": ["Against 15 barriers of small molecules on Ru, Rh, Ir and NiAl, derived from measurements (three are those of functionals that match molecular beams, one of them RPBE), the mean absolute error was 0.41 eV (46% of the mean size) in rev-vdW-DF2, 0.50 (55%) in r²SCAN+rVV10, 0.35 (39%) in optB88-vdW and 0.16 (18%) in RPBE. On average rev-vdW-DF2 put the 7 from the gas 0.56 eV (77%) too low, the 5 splittings on the surface 0.29 eV (31%) too low and the 3 recombinations 0.28 eV (22%) too high. In rev-vdW-DF2, 29 differences between them of over 0.2 eV (0.87 on average) were 58% off, and 86% had the right sign. So rev-vdW-DF2 missed our pass mark (0.2 eV and 25%, with differences under 50% off and 85% right in sign). RPBE met it. Trends between faces are barely tested. No measured case had a halogen, a precursor or a large ligand, or was on Mo or a silicide.", "In all 26 whole reactions that were checked against tabulated enthalpies (of metal halides, carbonyls and RuO₄), all four methods put the way from the gaseous precursor to the film too far uphill, by a mean 1.6 to 1.9 eV a molecule (47% to 57% of the mean size). Their spread doesn't show this error, and how it's shared among the steps is unknown.", "That check is of clean faces. Among spectators only two values were checked, water's binding among O on Ru and CO's barrier to burning among O on Rh (with 0.44 of a layer, against the measured 0.5), and the mean absolute error was 0.18 eV (20% of the mean size) in rev-vdW-DF2, 0.33 (37%) in r²SCAN+rVV10, 0.18 (21%) in optB88-vdW and 0.27 (30%) in RPBE. These are too few for a pass.", "A lower arrangement may exist. A fragment that is no step's reactant has seldom had such a start.", "Of 161 random states and tops on covered faces, a search twice as long from another seed found one lower by over 0.1 eV for 29 (18%), by 1.12 eV at most, and only a higher one for 25. It found one for 1 of the 2 that had none.", "In 14 random cases with no spin in the narrower cells, VASP's r²SCAN+rVV10 gave the saddles' heights over their two ends within 0.008 eV of this program's on average (1.0% of their mean size), and 0.04 eV at worst."], "outcome": "On the lowest proposed path DFT couldn't converge this step's saddle, so the barrier is only an estimate, which may be too high or too low. The top is no stationary point: DFT relaxed it with its reacting coordinates held where PET-MAD's path was highest, and with springs on any other bond within the adsorbate that was about to part. Its distances from the slab were held too, as a first relaxation slid away from that point or was otherwise unsound. ", "in_rev-vdW-DF2": {"apart": {"Ru(C6H6)(chd)*": "C to 1 Ru (×6)"}, "at_the_top": {"bonds_to_the_slab_Å": {"C14–Ru(s)": [2.31], "C20–Ru(s)": [2.3]}, "own_bonds_Å": {"C2–C4": 1.42, "C4–C6": 1.37, "C6–C8": 1.5, "C8–C11": 1.53, "C2–C14": 1.42, "C11–C14": 1.53, "C14–H15": 1.14, "Ru1–C16": 2.09, "Ru1–C18": 2.16, "C16–C18": 1.44, "C18–C20": 1.47, "Ru1–C22": 2.14, "C20–C22": 1.46, "Ru1–C24": 2.12, "C22–C24": 1.44, "Ru1–C26": 2.13, "C16–C26": 1.43, "C24–C26": 1.43}, "bader_charge_e": 0.08, "bader_charges_e": {"Ru1": 0.39, "C2": -0.05, "C4": -0.03, "C6": -0.06, "C8": 0.04, "C11": 0.04, "C14": -0.16, "C16": -0.08, "C18": -0.1, "C20": -0.11, "C22": -0.1, "C24": -0.1, "C26": -0.07}, "work_function_eV": {"the_layer_alone": 5.28, "with_it": 3.77}, "wavenumbers_cm-1": "43i 16i 28 36 44 53 69 83 109 118 135 162 257 281 295 323 361 396 406 454 476 508 523 548 564 643 712 729 758 808 825 839 847 875 881 895 910 920 935 938 957 976 982 988 1015 1057 1084 1100 1107 1112 1129 1135 1210 1267 1278 1284 1302 1320 1375 1380 1381 1393 1408 1423 1426 1434 1534 2362 2861 2879 2909 2973 2974 3022 3057 3057 3060 3071 3076 3091 3135", "to_the_nearest_spectators_Å": ["C14–H(l) 2.10", "H19–H(l) 2.21", "H15–H(l) 2.32"]}}, "notes": ["The clean face's top is no saddle.", "The two faces' tops are bound in unlike ways, so their difference includes a change of path.", "In RPBE the reactant lies above the free molecule at this structure, so barriers and rates from that state mean little there."], "run_times": ["a search for a fragment's layers with the learned potential PET-MAD (138 atoms): 2,236 s on 16 vCPUs (AMD EPYC).", "anneals by molecular dynamics, and relaxations with a learned potential, and not DFT (116 atoms): 110 s on one shared H100.", "relaxations with a learned potential, and not DFT (116 atoms): 1 s on one shared H100.", "rev-vdW-DF2 relaxation of a slab in our DFT code, 5 runs (116 atoms): 65 to 143 s each on 16 vCPUs (AMD EPYC, Intel Xeon).", "rev-vdW-DF2 single point on a slab in our DFT code, with a search for lower electronic states, 4 runs (116 to 143 atoms): 39 to 1,518 s each on 16 vCPUs (AMD EPYC).", "a search for a fragment's poses with the learned potential PET-MAD (127 atoms): 364 s on 16 vCPUs (AMD EPYC).", "a search for a step's saddles with the learned potential PET-MAD, 3 runs (127 to 143 atoms): 5,656 to 8,662 s each on 16 vCPUs (AMD EPYC).", "a search for a fragment's poses among spectators with the learned potential PET-MAD (143 atoms): 292 s on 16 vCPUs (AMD EPYC).", "rev-vdW-DF2 search for a saddle and its ends in our DFT code, with the learned potential PET-MAD choosing the steps (143 atoms): 6,637 s on 16 vCPUs (AMD EPYC).", "r²SCAN+rVV10 single point on a slab in our DFT code, with a search for lower electronic states, 2 runs (116 to 143 atoms): 326 to 772 s each on 16 vCPUs (AMD EPYC).", "optB88-vdW single point on a slab in our DFT code, with a search for lower electronic states, 2 runs (116 to 143 atoms): 128 to 261 s each on 16 vCPUs (AMD EPYC).", "RPBE single point on a slab in our DFT code, with a search for lower electronic states, 2 runs (116 to 143 atoms): 71 to 166 s each on 16 vCPUs (AMD EPYC).", "rev-vdW-DF2 relaxation of a held top in our DFT code, with the learned potential PET-MAD choosing the steps (143 atoms): 227 s on 16 vCPUs (AMD EPYC).", "rev-vdW-DF2 force constants of an adsorbate by finite differences in our DFT code, 5 runs (143 atoms): 1,676 to 2,289 s each on 16 vCPUs (AMD EPYC)."]}